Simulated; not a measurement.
{"formula": "Y(IO3)3", "space_group": "P2_1/c", "property": "band gap under pressure", "method": {"name": "r²SCAN, from cells of slightly less and more volume with the shape and atoms relaxed, at 0 K", "program": "dft", "known_error": "In our tests of r²SCAN on nine mostly stiff crystals without moments, the gap's dE/d ln V was on average 1.0 eV from the measured one and its dE/dP 7 meV per GPa, though a soft crystal's error per GPa can be many times that."}, "notes": ["The slopes leave out spin–orbit coupling, which can change them.", "The remaining notes are on the crystal's structure and ground state.", "The gap in r²SCAN is typically 20 to 30% too narrow, by our tests."], "caution": "Some of these results are doubtful; see the notes after them.", "structure": {"cell": {"a": 8.728, "b": 6.044, "c": 16.524, "beta": 114.66}, "sites": [["Y", "4e", 0.1469, 0.2137, 0.1042], ["I", "4e", 0.0761, 0.1882, 0.357], ["I", "4e", 0.3552, 0.6487, 0.5208], ["I", "4e", 0.4181, 0.5975, 0.8013], ["O", "4e", 0.0572, 0.0541, 0.6869], ["O", "4e", 0.0913, 0.6053, 0.6693], ["O", "4e", 0.1205, 0.1288, 0.4716], ["O", "4e", 0.1271, 0.6285, 0.4875], ["O", "4e", 0.3438, 0.5858, 0.8888], ["O", "4e", 0.3425, 0.175, 0.2561], ["O", "4e", 0.3524, 0.0656, 0.9411], ["O", "4e", 0.3633, 0.0126, 0.6367], ["O", "4e", 0.392, 0.026, 0.1173]], "relaxed_in": "r²SCAN", "starting_structure": "a calculated one from the Materials Project"}, "values": {"gap_slope_with_pressure_meV_per_GPa": null, "gap_slope_with_log_volume_eV": null, "least_direct_gap_slope_with_log_volume_eV": 4.08, "hydrostatic_bulk_modulus_GPa": 25.8}, "ground_state": {"method": "r²SCAN", "program": "dft", "energy_above_hull_meV_per_atom": 0, "band_gap_eV": 4.05, "band_gap_with_spin_orbit_eV": 3.99, "magnetic_order": "none"}, "notes_on_the_results": {"notes": ["With 2% less and more volume (steps of 0.02 in ln V), and the shape and atoms relaxed, the pressure changes by +0.58 and −0.45 GPa, which is a bulk modulus of 25.8 GPa. Each 1% of volume changes a by 0.16%, b by 0.53% and c by 0.31%, and the angles too.", "The r²SCAN gap changes by −52 meV when squeezed and by +70 meV when stretched. Those make no single slope. The squeezed side alone gives a dE/d ln V of 2.61 eV and the stretched side 3.52, and neither counts as a result.", "The least direct gap changes by −86 meV when squeezed and by +77 meV when stretched, so its dE/d ln V is 4.08 eV and its dE/dP is −158.2 meV per GPa."]}, "run_times": {"this_property": ["r²SCAN relaxation in a fixed cell, 7 runs (52 atoms, 48 k-points): from 62 s (5 steps) to 5.2 min (7 steps) on 16 vCPUs (Intel Xeon), summing to 16 min.", "r²SCAN single point with band energies, 3 runs (52 atoms, bands at 34 k-points): from 22 s (12 k-points) to 52 s (18 k-points) on 16 vCPUs (Intel Xeon), summing to 1.8 min.", "Together these used 4.8 vCPU-hours."]}}